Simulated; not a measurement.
{"fragment": "CH3NH2", "formula": "CH5N", "face": "TiN(100)", "about": "Part of a network of reactions for the thermal atomic layer deposition of TiN on itself. The slab was cut from the crystal at rev-vdW-DF2's lattice (a = 4.230 Å), and is 6.4 Å thick, with its lowest 50% of atoms held and N and Ti outermost. In rev-vdW-DF2 it had the lowest surface energy of 6 endings with the film's own formula, of 6 low-index faces that aren't polar, each in its smallest cell. In rev-vdW-DF2's tests of this slab with Cl, CO and an adatom, a finer k-mesh than the energies' moved an energy of adsorption by up to 0.03 eV (1.4%), a wider cell (where the site was the same) by 0.010 eV (0.5%), and more held layers by 0.12 eV (6.2%), where the percentages are of those energies' mean size. Its low work function can bring the program's warning of density in the vacuum, but 7.5 Å more vacuum moved the energies of NH₃, NH₂ and Br by under 0.001 eV (0.1% of their binding). Vibrations are taken on a rigid slab, so by the reduced mass the stretch of a bond to one of its N, other than H's, can be a quarter or more too low.", "method": "Plane-wave PAW DFT. rev-vdW-DF2 made the structures and vibrations, from starts that learned potentials proposed, and r²SCAN+rVV10, optB88-vdW and RPBE are single points on those structures. optB88-vdW is close kin to rev-vdW-DF2, so their agreement shows little, and RPBE has no dispersion, so it binds large fragments too weakly. A star marks what is adsorbed. Each fragment is alone in its cell on a clean face, where a film that grows is crowded and rough. Energies are electronic, with no zero-point energy unless they say so. The slab is Ti48N48, with its lowest 48 atoms held, in a cell of 1.07 nm² by 22.5 Å, with a dipole correction. Its k-mesh is 2×2 shifted for structures and 3×3 for energies, which are extrapolated from a Gaussian smearing of 0.2 eV. Each energy had a search for lower electronic states. rev-vdW-DF2's also tested for a magnet, and the other methods have spin only where it found one. Free molecules and solids were relaxed in rev-vdW-DF2 too, in cells and meshes of their own, and each method has one cutoff for them and the slab. Atoms count as bonded within 1.22 times the sum of their covalent radii plus 0.1 Å, and hollows of different stacking aren't told apart. Wavenumbers are with the slab held still, so by the reduced mass the stretch of a bond to one of its atoms is too low, by up to about half where that atom is much the lighter.", "search": "The learned potential PET-MAD relaxed 40 starts, which were made by docking it at random sites. It then tried 16 changes to the lowest. Another learned potential relaxed 96 more starts. DFT relaxed 2 of the proposed structures.", "known_errors": ["Against 9 binding energies of H, O and small molecules on Ru, Rh and Ir, derived from measurements, the mean absolute error was 0.33 eV (29% of the mean size) in rev-vdW-DF2, 0.49 (43%) in r²SCAN+rVV10, 0.33 (29%) in optB88-vdW and 0.29 (25%) in RPBE. In rev-vdW-DF2, all of them were too strong. RPBE's error is mostly that of NH₃ and two alkanes, which it binds too weakly or not at all. In rev-vdW-DF2, 7 differences between them of over 0.2 eV (0.61 on average) were 25% off, and 100% had the right sign. So rev-vdW-DF2 missed our pass mark (0.2 eV and 25%, with differences under 50% off and 85% right in sign). Trends between faces are barely tested. No measured case had a halogen, a precursor or a large ligand, or was on Mo or a compound.", "A random 75 early fragments were searched again, about three times as hard and from another seed. In rev-vdW-DF2 that found a state over 0.1 eV lower (3% of a mean formation energy) in 6 of them, by at most 0.8 eV. The larger ones among them had had about 50 to 65 starts on PET-MAD, where later ones have 112."], "adsorption_energy_eV": {"reaction": "CH3NH2(g) → CH3NH2*", "rev-vdW-DF2": -1.02, "r²SCAN+rVV10": -1.11, "optB88-vdW": -1.08, "RPBE": -0.36, "range": "0.75 eV, 84% of their mean size (0.09 eV without RPBE)", "signs": "agree"}, "formation_energy_eV": {"reaction": "CH4(g) + NH3(g) → CH3NH2* + H2(g)", "rev-vdW-DF2": 0.02, "r²SCAN+rVV10": 0.03, "optB88-vdW": -0.05, "RPBE": 0.8, "range": "0.85 eV, 378% of their mean size (0.08 eV without RPBE)", "signs": "differ, but only by RPBE's"}, "desorption": {"about": "Whole, by detailed balance with an ideal gas, assuming that every collision sticks with no barrier, on 15 sites a nm². It may react sooner. The adsorbate's atoms vibrate harmonically on a rigid slab, with imaginary modes and those under 50 cm⁻¹ raised to that, which understates the entropy of what is loosely bound.", "°C": [200, 300, 400], "rev-vdW-DF2_zero_point_change_on_adsorbing_eV": 0.08, "free_energy_of_adsorption_at_10_Pa_eV": {"rev-vdW-DF2": [0.24, 0.48, 0.72], "r²SCAN+rVV10": [0.14, 0.38, 0.63], "optB88-vdW": [0.18, 0.42, 0.66]}, "log10_rate_constant_per_s": {"rev-vdW-DF2": [6.7, 8.3, 9.5], "r²SCAN+rVV10": [5.7, 7.5, 8.8], "optB88-vdW": [6.0, 7.8, 9.0], "range": [1.0, 0.8, 0.7]}, "unbound_at_this_structure_or_too_weakly_bound_for_a_rate_in": ["RPBE"]}, "in_rev-vdW-DF2": {"bonded": "N to 1 Ti", "bonds_to_the_slab_Å": {"N5–Ti(s)": [2.29]}, "own_bonds_Å": {"C1–H2": 1.1, "C1–H3": 1.1, "C1–H4": 1.1, "C1–N5": 1.48, "N5–H6": 1.02, "N5–H7": 1.02}, "bader_charge_e": 0.02, "bader_charges_e": {"C1": 0.31, "H2": 0.02, "H3": -0.01, "H4": 0.02, "N5": -1.03, "H6": 0.35, "H7": 0.35}, "work_function_eV": {"clean": 3.17, "with_it": 2.62}, "d_band_centre_of_the_bonded_atoms_when_clean_eV": 0.79, "largest_move_of_a_slab_atom_Å": 0.09, "wavenumbers_cm-1": "63 86 116 191 213 303 512 930 956 1017 1158 1291 1398 1451 1455 1594 2930 2998 3023 3339 3410", "structure_Å": "C1 0.00 0.00 3.02; H2 -0.42 0.98 2.75; H3 -0.10 -0.15 4.11; H4 1.07 0.00 2.75; N5 -0.69 -1.04 2.23; H6 -0.31 -1.97 2.45; H7 -1.69 -1.07 2.45; Ti(s) -0.64 -0.97 -0.06"}, "run_times": ["a search for a fragment's poses with the learned potential PET-MAD (103 atoms): 303 s on 16 vCPUs (Intel Xeon).", "relaxations with a learned potential, and not DFT (103 atoms): 11 s on one shared H100.", "rev-vdW-DF2 relaxation of a slab, 3 runs (96 to 103 atoms): 72 to 223 s each on 16 vCPUs (Intel Xeon).", "rev-vdW-DF2 single point on a slab, with a search for lower electronic states, 3 runs (96 to 103 atoms): 50 to 530 s each on 16 vCPUs (AMD EPYC, Intel Xeon).", "r²SCAN+rVV10 single point on a slab, with a search for lower electronic states, 2 runs (96 to 103 atoms): 131 to 243 s each on 16 vCPUs (AMD EPYC, Intel Xeon).", "optB88-vdW single point on a slab, with a search for lower electronic states, 2 runs (96 to 103 atoms): 61 to 105 s each on 16 vCPUs (AMD EPYC, Intel Xeon).", "RPBE single point on a slab, with a search for lower electronic states, 2 runs (96 to 103 atoms): 47 to 70 s each on 16 vCPUs (Intel Xeon).", "rev-vdW-DF2 force constants of an adsorbate by finite differences in the DFT code, 2 runs (103 atoms): 329 to 387 s each on 16 vCPUs (AMD EPYC, Intel Xeon)."]}